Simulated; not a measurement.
{"formula": "ZrSn2Se4", "space_group": "Pbam", "property": "band gap", "method": {"name": "HSE06, without phonons or spin–orbit coupling, but for the values that name the coupling", "program": "dft", "known_error": "In our tests on 150 semiconductors to which it gave 1 to 4 eV, HSE06 missed the measured gap by 0.3 eV on average, and was up to about 1 eV too narrow in ionic ones."}, "notes": ["HSE06's band edges were sought on its k-mesh, at points where the ground state's bands lie at or near their edges, and where its own levels pointed to a narrower gap. So a place that symmetry doesn't fix is usually taken from those bands, and is only rough.", "The change that spin–orbit coupling makes to the gap is from HSE06 made self-consistent with it.", "Coordinates of k are in the reciprocal axes of the conventional cell."], "values": {"band_gap_eV": 1.01, "gap_type": "indirect", "valence_top_at": "near k = (0.38, 0, 0)", "conduction_bottom_at": "near k = (0.13, 0, 0)", "least_direct_gap_eV": 1.06, "least_direct_gap_at": "near k = (0.38, 0, 0)", "band_gap_with_spin_orbit_eV": 0.99, "least_direct_gap_with_spin_orbit_eV": 1.03}, "structure": {"cell": {"a": 7.953, "b": 12.875, "c": 3.896}, "sites": [["Zr", "2a", 0, 0, 0], ["Sn", "4h", 0.1628, 0.3479, 0.5], ["Se", "4g", 0.1099, 0.8011, 0], ["Se", "4h", 0.2237, 0.0505, 0.5]], "relaxed_in": "r²SCAN+rVV10", "starting_structure": "a calculated one from the Alexandria database"}, "ground_state": {"method": "r²SCAN+rVV10", "program": "dft", "energy_above_hull_meV_per_atom": 38, "band_gap_eV": 0.7, "band_gap_with_spin_orbit_eV": 0.68, "magnetic_order": "none"}, "notes_on_the_results": {"notes": ["At their nearest, the two edges' k-points lie 0.19 Å⁻¹ apart."]}, "run_times": {"this_property": ["HSE06 single point with band energies (14 atoms, 48 k-points, bands at 3 k-points): 31 s on 32 vCPUs (AMD EPYC).", "HSE06 single point with band energies (14 atoms, 18 k-points, bands at 2 k-points): 25 s on 16 vCPUs (AMD EPYC).", "HSE06+SOC single point with band energies (14 atoms, 18 k-points, bands at 2 k-points): 2.9 min on 32 vCPUs (AMD EPYC).", "Together these used 1.9 vCPU-hours."]}}